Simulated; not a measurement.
{"material": "amorphous Al₀.₈Ga₀.₂O₁.₅ on monolayer MoSe₂", "family": "amorphous insulators on monolayer channels", "design": {"channel": "MoSe2", "host": "Al", "guest": "Ga", "share": 0.2, "nitrogen": 0}, "what": "one cell of amorphous Al₀.₈Ga₀.₂O₁.₅", "formula": "Al40Ga10O75", "method": "Quenched from the melt with the learned potential PET-MAD, which also gave the vibrations, and relaxed with its cell in r²SCAN (our DFT code). The gap with vibrations is from one snapshot, so its difference from the gap at rest is noisy. A gap is at Γ. It passes over one filled level for every 20 anions, and up to as many empty ones that are spread over fewer than ten atoms. Our DFT code is version 0.2.0, and VASP is version 6.6.1, in our patched build r10. PET-MAD gives forces in two ways, as the gradient of its energy and by a quicker direct prediction, which needn't agree with it. This cell was quenched with the gradient, and the glasses in the method's own check against measurements with the direct forces. The optical permittivity is from r²SCAN in VASP.", "check_against_measurements": {"summary": "This method failed its check, against 20 barriers for holes by photoemission on MoS₂ and WS₂ of one or more layers. A change of insulator was 1.31 eV off (root mean square), where 0.5 was allowed and predicting no change gives 1.28. The values were 1.0 eV off, and the worst, one each of TiO₂ and ZnO, 2.5 eV. Three changes of channel on silica were 0.95 eV off, against 0.57. Six conduction edges by internal photoemission were from 0.4 eV too low to 1.4 eV too high. These figures are from before hydrogen was tethered to the anions in the melt. The channel's gap, which the barrier for electrons subtracts, is unchecked, as are the density, the permittivity and the bonds.", "properties": {}}, "caveats": ["By our own rule, a cell is partly crystallised if its cations' strongest Bragg peak is over half a perfect crystal's. Glassy ones have 0.15 to 0.4 of it, and some lie between.", "The hybrid's gaps of these glasses can miss those of real films by about 2 eV either way. Silica's is 9.9 eV against a measured 8.9 (Afanas'ev and Stesmans, 2000)."], "quench_ps": 13.8, "partly_crystallised": false, "density_g_cm3": 3.622, "optical_permittivity_zz": 2.923, "gap_ev": {"r2scan": 4.067, "hse06": 5.199, "dielectric_dependent_pbe0": 6.888, "dielectric_dependent_pbe0_with_vibrations": 6.669}, "cations": {"Al": {"anions_around": 4.675, "median_bond_angstrom": 1.822}, "Ga": {"anions_around": 4.4, "median_bond_angstrom": 1.881}}, "largest_force_left_ev_angstrom": 0.028, "structure_from_learned_potential": {"lattice_angstrom": [[11.122, 0.0, 0.0], [0.0, 11.122, 0.0], [0.0, 0.0, 11.122]], "sites_fractional": [["O", 0.2697, 0.2023, 0.1987], ["O", 0.807, 0.5309, 0.1411], ["O", 0.9571, 0.6359, 0.6447], ["O", 0.7165, 0.7023, 0.715], ["Al", 0.392, 0.0176, 0.5305], ["Ga", 0.908, 0.8561, 0.4058], ["Al", 0.7667, 0.5158, 0.9781], ["Al", 0.425, 0.1988, 0.8569], ["O", 0.4014, 0.5823, 0.9323], ["O", 0.7077, 0.4933, 0.7995], ["Al", 0.5063, 0.6404, 0.3762], ["Ga", 0.5838, 0.2797, 0.0654], ["Ga", 0.8715, 0.2171, 0.0032], ["O", 0.8324, 0.3619, 0.9335], ["O", 0.7494, 0.4035, 0.3587], ["O", 0.3006, 0.8478, 0.9154], ["O", 0.0909, 0.7553, 0.794], ["Al", 0.7786, 0.6444, 0.4738], ["Al", 0.9532, 0.0492, 0.7573], ["Al", 0.2514, 0.044, 0.1623], ["O", 0.2968, 0.6946, 0.1128], ["Al", 0.0076, 0.1001, 0.1922], ["Al", 0.5983, 0.3588, 0.3497], ["Al", 0.5493, 0.9943, 0.7196], ["O", 0.6721, 0.9718, 0.6013], ["Al", 0.3129, 0.7422, 0.2643], ["Al", 0.6535, 0.7866, 0.0109], ["Al", 0.2552, 0.2538, 0.6315], ["O", 0.3773, 0.3628, 0.6211], ["O", 0.0898, 0.5182, 0.4665], ["O", 0.2851, 0.1997, 0.7804], ["O", 0.0609, 0.7887, 0.0149], ["O", 0.088, 0.6325, 0.1991], ["Al", 0.7661, 0.3603, 0.5213], ["O", 0.4283, 0.2649, 0.0058], ["Ga", 0.0969, 0.4022, 0.8612], ["O", 0.0596, 0.8116, 0.4971], ["O", 0.605, 0.3172, 0.5064], ["Al", 0.3277, 0.4616, 0.3169], ["Ga", 0.1422, 0.8804, 0.8965], ["O", 0.1157, 0.311, 0.5827], ["O", 0.824, 0.2687, 0.1657], ["O", 0.653, 0.6398, 0.9597], ["Al", 0.5115, 0.2736, 0.6255], ["Al", 0.7742, 0.9097, 0.1876], ["Al", 0.5471, 0.5355, 0.8964], ["Al", 0.0288, 0.5731, 0.3309], ["O", 0.5966, 0.2529, 0.2312], ["Al", 0.7328, 0.1463, 0.233], ["O", 0.7589, 0.9078, 0.0187], ["O", 0.1923, 0.3126, 0.9671], ["O", 0.1014, 0.9777, 0.1524], ["O", 0.9986, 0.4235, 0.2852], ["O", 0.8829, 0.6101, 0.8956], ["O", 0.6153, 0.4254, 0.9971], ["O", 0.9985, 0.9974, 0.3992], ["O", 0.8181, 0.7845, 0.5349], ["O", 0.692, 0.7652, 0.163], ["Al", 0.9672, 0.285, 0.6632], ["O", 0.5031, 0.0096, 0.4071], ["Al", 0.293, 0.3069, 0.0841], ["Al", 0.3966, 0.9647, 0.9784], ["Al", 0.6129, 0.6002, 0.6525], ["O", 0.4404, 0.9, 0.6558], ["O", 0.0245, 0.1728, 0.0482], ["O", 0.8581, 0.0512, 0.1868], ["O", 0.0567, 0.1988, 0.3426], ["Al", 0.0251, 0.6696, 0.9163], ["O", 0.6847, 0.1634, 0.9999], ["O", 0.5163, 0.6701, 0.5368], ["O", 0.1997, 0.4686, 0.7448], ["O", 0.4642, 0.7859, 0.2954], ["O", 0.2374, 0.3494, 0.3812], ["O", 0.4983, 0.534, 0.7372], ["Al", 0.1575, 0.9177, 0.4129], ["O", 0.7918, 0.2908, 0.6691], ["O", 0.0908, 0.0213, 0.8351], ["O", 0.9662, 0.4418, 0.73], ["Al", 0.0698, 0.3564, 0.4224], ["Al", 0.7246, 0.0251, 0.9225], ["O", 0.6684, 0.9301, 0.8081], ["O", 0.9155, 0.813, 0.2295], ["Al", 0.8509, 0.4053, 0.2357], ["O", 0.2926, 0.8877, 0.4982], ["O", 0.5022, 0.8296, 0.9953], ["O", 0.8856, 0.63, 0.3586], ["O", 0.0415, 0.2457, 0.81], ["Ga", 0.7179, 0.3263, 0.811], ["Al", 0.5024, 0.9417, 0.2593], ["Al", 0.0652, 0.8142, 0.1731], ["O", 0.8499, 0.1042, 0.8653], ["Al", 0.7748, 0.6582, 0.237], ["Al", 0.1479, 0.1609, 0.9103], ["Al", 0.8416, 0.5708, 0.7406], ["Al", 0.9362, 0.1396, 0.4546], ["O", 0.9199, 0.312, 0.4928], ["O", 0.4794, 0.0498, 0.8684], ["O", 0.6662, 0.6382, 0.3585], ["Ga", 0.3728, 0.7665, 0.5858], ["Al", 0.2293, 0.1865, 0.3598], ["O", 0.2851, 0.6386, 0.628], ["O", 0.6352, 0.0127, 0.2059], ["Al", 0.3813, 0.7259, 0.9817], ["O", 0.9032, 0.9015, 0.7194], ["O", 0.2869, 0.1472, 0.5142], ["O", 0.7413, 0.5233, 0.5724], ["O", 0.2394, 0.0314, 0.328], ["O", 0.7533, 0.8983, 0.3536], ["Al", 0.1946, 0.5691, 0.0988], ["Ga", 0.0086, 0.791, 0.6503], ["O", 0.1775, 0.8139, 0.2912], ["O", 0.9591, 0.1231, 0.6166], ["O", 0.3327, 0.6154, 0.3561], ["Al", 0.7537, 0.8551, 0.6768], ["O", 0.2631, 0.0706, 0.9947], ["O", 0.2836, 0.4495, 0.1596], ["Al", 0.3461, 0.5093, 0.6942], ["Ga", 0.6705, 0.0083, 0.4438], ["Ga", 0.0874, 0.5269, 0.631], ["O", 0.4866, 0.1179, 0.6286], ["O", 0.3922, 0.9686, 0.1458], ["O", 0.7733, 0.1395, 0.3987], ["O", 0.1109, 0.5438, 0.9646], ["O", 0.4881, 0.4677, 0.3334], ["O", 0.5539, 0.2787, 0.7831]]}, "structure_after_r2scan": {"lattice_angstrom": [[10.997, -0.019, -0.048], [-0.019, 11.239, -0.127], [-0.048, -0.127, 11.042]], "sites_fractional": [["O", 0.2702, 0.1987, 0.1986], ["O", 0.8101, 0.5327, 0.1436], ["O", 0.9519, 0.632, 0.6383], ["O", 0.714, 0.7032, 0.7138], ["Al", 0.3908, 0.0198, 0.5333], ["Ga", 0.9082, 0.8573, 0.4071], ["Al", 0.7685, 0.5163, 0.9803], ["Al", 0.4255, 0.1954, 0.8572], ["O", 0.3974, 0.5799, 0.8934], ["O", 0.7137, 0.4885, 0.8096], ["Al", 0.5093, 0.6456, 0.3714], ["Ga", 0.5832, 0.2836, 0.065], ["Ga", 0.8705, 0.2164, 0.0072], ["O", 0.8354, 0.3602, 0.9406], ["O", 0.7493, 0.4064, 0.3608], ["O", 0.2958, 0.8442, 0.9083], ["O", 0.0844, 0.7538, 0.7912], ["Al", 0.7903, 0.641, 0.4777], ["Al", 0.9483, 0.053, 0.7549], ["Al", 0.2509, 0.0413, 0.1611], ["O", 0.3048, 0.6826, 0.1009], ["Al", 0.0065, 0.103, 0.191], ["Al", 0.597, 0.3609, 0.3514], ["Al", 0.5517, 0.9976, 0.7191], ["O", 0.6736, 0.9736, 0.6007], ["Al", 0.3138, 0.7382, 0.2541], ["Al", 0.6512, 0.7838, 0.0113], ["Al", 0.2559, 0.2554, 0.6369], ["O", 0.3764, 0.3626, 0.6397], ["O", 0.0976, 0.5165, 0.4704], ["O", 0.2812, 0.1938, 0.7841], ["O", 0.0628, 0.788, 0.0147], ["O", 0.0949, 0.6305, 0.2026], ["Al", 0.7657, 0.3604, 0.521], ["O", 0.4261, 0.2636, 0.0064], ["Ga", 0.0923, 0.4001, 0.8625], ["O", 0.0598, 0.8072, 0.4912], ["O", 0.6023, 0.3187, 0.5074], ["Al", 0.328, 0.4626, 0.32], ["Ga", 0.136, 0.8821, 0.8936], ["O", 0.1165, 0.3099, 0.5836], ["O", 0.8289, 0.2688, 0.1721], ["O", 0.6504, 0.6378, 0.9607], ["Al", 0.5125, 0.278, 0.6313], ["Al", 0.7708, 0.9107, 0.189], ["Al", 0.5576, 0.5306, 0.8825], ["Al", 0.0377, 0.5724, 0.3346], ["O", 0.5943, 0.2553, 0.2313], ["Al", 0.7292, 0.1472, 0.2275], ["O", 0.7553, 0.9065, 0.0195], ["O", 0.1879, 0.3117, 0.9696], ["O", 0.0976, 0.9785, 0.153], ["O", 0.0031, 0.424, 0.287], ["O", 0.8822, 0.6118, 0.8961], ["O", 0.6123, 0.4279, 0.9999], ["O", 0.0011, 0.9966, 0.403], ["O", 0.8204, 0.7854, 0.5362], ["O", 0.6902, 0.7649, 0.1639], ["Al", 0.9672, 0.2852, 0.6605], ["O", 0.5006, 0.0093, 0.4088], ["Al", 0.2907, 0.303, 0.0866], ["Al", 0.3949, 0.9597, 0.9745], ["Al", 0.6085, 0.6109, 0.6371], ["O", 0.4396, 0.9049, 0.6565], ["O", 0.0246, 0.1694, 0.0465], ["O", 0.8569, 0.0504, 0.1879], ["O", 0.0566, 0.197, 0.341], ["Al", 0.0264, 0.6687, 0.915], ["O", 0.6863, 0.1588, 0.0175], ["O", 0.5115, 0.6816, 0.531], ["O", 0.1979, 0.4705, 0.7514], ["O", 0.4646, 0.7856, 0.2911], ["O", 0.2415, 0.3476, 0.3825], ["O", 0.5131, 0.527, 0.7214], ["Al", 0.1578, 0.9185, 0.4098], ["O", 0.7917, 0.2912, 0.6667], ["O", 0.0864, 0.0216, 0.8331], ["O", 0.9653, 0.4425, 0.7303], ["Al", 0.0725, 0.3559, 0.4237], ["Al", 0.7204, 0.0243, 0.9266], ["O", 0.6681, 0.9297, 0.8074], ["O", 0.9124, 0.8086, 0.2285], ["Al", 0.8522, 0.4085, 0.238], ["O", 0.288, 0.8914, 0.5021], ["O", 0.4992, 0.8237, 0.9855], ["O", 0.8939, 0.6296, 0.3601], ["O", 0.0374, 0.2441, 0.808], ["Ga", 0.7253, 0.3238, 0.8124], ["Al", 0.4989, 0.9402, 0.26], ["Al", 0.0632, 0.8181, 0.1718], ["O", 0.8409, 0.1073, 0.8633], ["Al", 0.7817, 0.6648, 0.2386], ["Al", 0.1481, 0.1597, 0.9075], ["Al", 0.8379, 0.5694, 0.7397], ["Al", 0.9348, 0.1397, 0.4517], ["O", 0.9206, 0.3131, 0.4915], ["O", 0.4825, 0.0493, 0.8722], ["O", 0.6726, 0.6424, 0.3618], ["Ga", 0.367, 0.7709, 0.5882], ["Al", 0.2322, 0.1854, 0.3609], ["O", 0.2889, 0.6436, 0.6445], ["O", 0.6318, 0.0116, 0.2087], ["Al", 0.3778, 0.72, 0.9643], ["O", 0.9028, 0.9039, 0.7184], ["O", 0.2882, 0.1496, 0.5164], ["O", 0.7417, 0.524, 0.5747], ["O", 0.2421, 0.0314, 0.3282], ["O", 0.754, 0.901, 0.3554], ["Al", 0.1947, 0.5631, 0.0994], ["Ga", 0.0015, 0.7884, 0.6445], ["O", 0.1826, 0.8177, 0.2831], ["O", 0.955, 0.1241, 0.6139], ["O", 0.3311, 0.6175, 0.3504], ["Al", 0.7515, 0.8562, 0.6771], ["O", 0.261, 0.066, 0.993], ["O", 0.2841, 0.4461, 0.161], ["Al", 0.3495, 0.5207, 0.7235], ["Ga", 0.67, 0.0128, 0.4436], ["Ga", 0.0901, 0.5283, 0.6357], ["O", 0.4881, 0.1218, 0.6336], ["O", 0.3901, 0.9624, 0.1424], ["O", 0.7712, 0.1423, 0.3974], ["O", 0.1084, 0.5429, 0.9655], ["O", 0.4898, 0.472, 0.3358], ["O", 0.559, 0.277, 0.7908]]}, "run_times": ["r²SCAN and HSE06 on the channel in our DFT code, 2 runs (3 to 12 atoms): 10 to 58 s each on 16 vCPUs (AMD EPYC).", "melt and quench of the film with PET-MAD, 16 runs (162 atoms): 1,390 to 3,641 s each on 4 vCPUs (AMD EPYC, Intel Xeon).", "relaxation of the sheet on the film with PET-MAD and D3, 16 runs (198 atoms): 428 to 922 s each on 4 vCPUs (AMD EPYC, Intel Xeon).", "r²SCAN+rVV10 relaxation of the stack in our DFT code, 16 runs (198 atoms): 62 to 133 s each on 16 vCPUs (AMD EPYC).", "melt, quench and vibrations of the glass with PET-MAD, on its energy's gradient, 6 runs (125 atoms): 4,374 to 4,922 s each on 4 vCPUs (AMD EPYC).", "r²SCAN relaxation of the glass in our DFT code, 6 runs (125 atoms): 120 to 239 s each on 16 vCPUs (AMD EPYC, Intel Xeon).", "levels of the glass in our DFT code, once with HSE06 and twice with dielectric-dependent PBE0, 6 runs (125 atoms): 197 to 391 s each on 16 vCPUs (AMD EPYC, Intel Xeon)."]}